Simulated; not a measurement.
{"formula": "Gd3ScO6", "space_group": "R-3", "property": "surface energy and band edges", "of": {"face": "(1 0 -1 1)", "terminations": ["half a plane of Gd, with O at 0.33 Å beneath it as cut", "half a plane of Gd, with O at 0.38 Å beneath it as cut"]}, "method": {"name": "r²SCAN on a slab, with HSE06 for the band edges that are marked so", "program": "dft", "known_error": "Magnets with a gap are untested, and on ten faces of other crystals ionisation energies were on average 0.8 eV too low in r²SCAN and 0.4 eV off in HSE06, and up to 1.7 and 1.1 too low."}, "notes": ["The slab was started in the crystal's magnetic order, and no other was tried at the face.", "The band edges are the crystal's own, and leave out the face's states in the gap, which either side may hold.", "The moments are sizes, for each element's outermost atoms, however deep those lie. Each is within a sphere whose radius is about 0.4 of its atom's shortest bond, so a change in that bond at the face changes the value by that alone.", "The cut leaves half of one plane on each side, and a face that ends in a whole plane can have very different values.", "The cut breaks 11.3 Gd–O (2.26 to 2.37 Å) and 4.5 Sc–O (2.11 to 2.15 Å) bonds per nm², for the two new faces together.", "The slab's two sides differ, so its energy and stress are their means, and any pair of numbers is in the order of the terminations.", "The slab's atoms weren't shaken in DFT, so any distortion that orders the orbitals at the face may have been missed. In our tests with a U on six faces whose ions have a choice of orbitals, shaking lowered two surface energies, by 12 and 23%.", "The slab is bare and stoichiometric. A learned potential (PET-OMat, with Tb for Gd) chose its cut and starting positions, from which r²SCAN relaxed it, with its middle held. A reconstruction may have been missed.", "The remaining notes are on the crystal's structure and ground state.", "The gap in r²SCAN is typically 20 to 30% too narrow, by our tests.", "r²SCAN can choose the wrong magnetic order, or give one to a crystal that really has none."], "caution": "Some of these results are doubtful; see the notes after them.", "values": {"mean_surface_energy_J_per_m2": 1.37, "ionisation_energy_eV": [5.24, 5.31], "electron_affinity_eV": [0.64, 0.71], "ionisation_energy_hse06_eV": [5.93, 6.02], "electron_affinity_hse06_eV": [0.06, 0.15], "filled_surface_states_above_valence_top_eV": 0.58, "empty_surface_states_below_conduction_bottom_eV": 0.77, "mean_tensile_surface_stress_averaged_over_directions_N_per_m": 1.1, "outer_atoms_move_out_from_slab_middle_A": [{"Gd": -0.19}, {"Gd": -0.23}], "moment_within_spheres_of_topmost_atoms_μB": [{"Gd": 6.76}, {"Gd": 6.76}], "their_moment_within_spheres_in_the_crystal_μB": [{"Gd": 6.84}, {"Gd": 6.84}]}, "structure": {"cell": {"a": 9.583, "c": 11.069}, "sites": [["Gd", "18f", 0.0408, 0.2669, 0.2057], ["Sc", "3a", 0, 0, 0], ["Sc", "3b", 0, 0, 0.5], ["O", "18f", 0.0277, 0.1845, 0.8814], ["O", "18f", 0.0281, 0.2074, 0.404]], "relaxed_in": "r²SCAN", "starting_structure": "a guess, made by putting other elements into another crystal's structure, and relaxing or resizing it with learned potentials", "slab": {"atoms": 120, "thickness_A": 19.9, "surface_cell": {"a": 9.22, "b": 9.58, "gamma": 90.0}}}, "ground_state": {"method": "r²SCAN", "program": "dft", "energy_above_hull_meV_per_atom": 0, "magnetic_order": "antiferromagnetic"}, "notes_on_the_results": {"notes": ["Relaxing forms new Gd–O bonds of 2.30 Å in place of severed ones.", "It moves O atoms by up to 1.6 Å, so the values are of a face that has rearranged, and may no longer end as it was cut.", "The lowest of the face's empty states lies only 1.41 eV under the lower of the two vacuum levels. If it's on that side, it may reach well outside the face."]}, "run_times": {"this_property": ["The learned potential PET-OMat, first guess at the structure, which DFT may not use (20 atoms): 15 s on 4 vCPUs (AMD EPYC).", "The learned potential PET-OMat, screening and relaxations of candidate slabs, 6 runs: from 17 s (at most 96 atoms) to 3.4 min (at most 96 atoms, 12 faces) on 16 vCPUs, summing to 13 min.", "r²SCAN relaxation in a fixed cell, 6 runs (spin-polarised, cell with vacuum): from 2.1 min (60 atoms, 6 k-points, 7 steps) to 9.5 min (160 atoms, 3 k-points, 7 steps) on 16 vCPUs (AMD EPYC), summing to 32 min.", "r²SCAN single point, 17 runs (spin-polarised): from 13 s (20 atoms, 4×4×4 k-mesh) to 10 min (100 atoms, 12 k-points, cell with vacuum) on 16 vCPUs (AMD EPYC), summing to 61 min.", "r²SCAN single point (20 atoms, 48 k-points, spin-polarised): 61 s on 4 vCPUs (AMD EPYC).", "r²SCAN single point, 2 runs (spin-polarised, cell with vacuum): 9.1 min (60 atoms, 81 k-points) and 48 min (100 atoms, 54 k-points) on 32 vCPUs.", "r²SCAN single point with band energies, 3 runs (spin-polarised, cell with vacuum): from 8.7 min (100 atoms, 12 k-points, bands at 17 k-points) to 12 min (160 atoms, 4 k-points, bands at 11 k-points) on 16 vCPUs (AMD EPYC), summing to 33 min.", "r²SCAN single point with band energies, 2 runs (20 atoms, bands at 1 k-point, spin-polarised): 21 s (3×3×3 k-mesh) and 25 s (32 k-points) on 4 vCPUs (AMD EPYC).", "HSE06 single point with band energies (20 atoms, 3×3×3 k-mesh, bands at 3 k-points, spin-polarised): 71 s on 16 vCPUs (AMD EPYC).", "HSE06 single point, 3 runs (spin-polarised, cell with vacuum): from 60 min (60 atoms, 4 k-points) to 4.1 h (80 atoms, 4 k-points) on 32 vCPUs, summing to 8.4 h.", "Together these used 338 vCPU-hours.", "These runs were for 5 cuts of its faces together."]}}